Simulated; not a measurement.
{"series": "I on S's site in different crystals", "what_changes": "the host, in order of its band gap", "about": "These values are gathered from the members' own records, and the series may have further members that aren't given here. A pair of members is compared in the methods that have both. The methods disagree on it if two put it in opposite orders, each by more than any stated margin, and it's otherwise too close to tell if one is within that margin. Signs are counted likewise. A percentage is null where the mean size is within the margin. Agreement between methods doesn't show that they're right.", "quantities": [{"quantity": "the donor level, at which it stops being positive, in eV below the conduction-band bottom", "methods_and_checks": ["Each member is one guest atom in a supercell at one k-point, corrected for the cell's size, and usually by a larger cell in r²SCAN, which in narrow gaps has four. With VASP its structures were searched for in PBEsol and relaxed in r²SCAN, with rVV10 where that is named. The hybrids HSE06 and DD-RSH-CAM, in our DFT code, start mainly from those and from each other's, and r²SCAN's levels are set against HSE06's band edges, so the three aren't independent. Spin–orbit coupling is left out. Where an element has several sites, members may be on different ones. A value that isn't settled is left out, and the members' own records have further doubts. On 104 measured levels r²SCAN was 14% of the gap off on average, which passed our mark. It missed on 3d metals on a site and in Ge. On 105 measured levels HSE06 was 13% of the gap off on average, which passed our mark. It missed on 3d metals on a site, on interstitials and in Ge. On 98 measured levels DD-RSH-CAM was 16% of the gap off on average, which passed our mark. It missed on 3d metals on a site, on interstitials, in Ge, on single acceptors, on interstitial hydrogen and on 3d metals. The tests of the method as it's run here weren't blind: the calculation, and our rules for which values count, were refined after results on those cases had been seen, though nothing was fitted to them. In earlier blind tests against measurement, all three passed our mark on hydrogen and missed it on single donors, and r²SCAN passed it on 3d metals and missed it on single acceptors. A level in the gap is never negative, so the tally of signs says nothing here."], "members": [{"member": "PbS (Fm-3m)", "note": "A hydrogen-like model gives it in each method.", "r²SCAN+rVV10": 0.0, "HSE06": 0.0, "DD-RSH-CAM": 0.0}, {"member": "MoS2 (P6_3/mmc)", "r²SCAN+rVV10": 0.42, "HSE06": 0.4, "DD-RSH-CAM": 0.45}, {"member": "MoS2 (R3m)", "r²SCAN+rVV10": 0.4, "HSE06": 0.37, "DD-RSH-CAM": 0.41}, {"member": "Ge4Se3S (P-1)", "note": "A hydrogen-like model gives it in each method.", "r²SCAN+rVV10": 0.01, "HSE06": 0.01, "DD-RSH-CAM": 0.01}, {"member": "WS2 (P6_3/mmc)", "r²SCAN+rVV10": 0.4, "HSE06": 0.42, "DD-RSH-CAM": 0.44}, {"member": "Ge4SeS3 (P-1)", "note": "A hydrogen-like model gives it in r²SCAN+rVV10. A spread carrier makes it less sure in HSE06 and DD-RSH-CAM.", "r²SCAN+rVV10": 0.03, "HSE06": 0.2, "DD-RSH-CAM": 0.23}, {"member": "HfS2 (P-3m1)", "note": "A hydrogen-like model gives it in r²SCAN+rVV10. A spread carrier makes it less sure in HSE06. It isn't settled in DD-RSH-CAM.", "r²SCAN+rVV10": 0.02, "HSE06": 0.14}, {"member": "Sb2S3 (Pnma)", "note": "It is (+1/−1) in each method.", "r²SCAN+rVV10": 0.46, "HSE06": 0.44, "DD-RSH-CAM": 0.41}, {"member": "CdS (F-43m)", "note": "A hydrogen-like model gives it in each method.", "r²SCAN": 0.03, "HSE06": 0.03, "DD-RSH-CAM": 0.03}, {"member": "CdS (P6_3mc)", "note": "A hydrogen-like model gives it in each method.", "r²SCAN+rVV10": 0.03, "HSE06": 0.03, "DD-RSH-CAM": 0.03}, {"member": "Zn4SeS3 (P-43m)", "note": "A hydrogen-like model gives it in each method.", "r²SCAN": 0.03, "HSE06": 0.03, "DD-RSH-CAM": 0.03}, {"member": "ZnS (F-43m)", "note": "A hydrogen-like model gives it in each method.", "r²SCAN": 0.04, "HSE06": 0.04, "DD-RSH-CAM": 0.04}], "agreement": {"margin": 0.05, "all methods": {"on_each_member's_sign": {"agree": 4, "disagree": 0, "too_close_to_tell": 8}, "on_each_pair's_order": {"agree": 35, "disagree": 0, "too_close_to_tell": 28}}, "DD-RSH-CAM against HSE06": {"on_each_member's_sign": {"agree": 5, "disagree": 0, "too_close_to_tell": 6}, "on_each_pair's_order": {"agree": 34, "disagree": 0, "too_close_to_tell": 21}, "mean_difference": 0.01, "mean_absolute_difference_as_percent_of_the_mean_size": 8.6, "mean_absolute_difference_in_changes_between_members_as_percent_of_their_mean_size": 11.9}, "r²SCAN+rVV10 against HSE06": {"on_each_member's_sign": {"agree": 4, "disagree": 0, "too_close_to_tell": 5}, "on_each_pair's_order": {"agree": 21, "disagree": 0, "too_close_to_tell": 15}, "mean_difference": -0.0267, "mean_absolute_difference_as_percent_of_the_mean_size": 18.9, "mean_absolute_difference_in_changes_between_members_as_percent_of_their_mean_size": 32.8}, "r²SCAN against HSE06": {"on_each_member's_sign": {"agree": 0, "disagree": 0, "too_close_to_tell": 3}, "on_each_pair's_order": {"agree": 0, "disagree": 0, "too_close_to_tell": 3}, "mean_difference": 0.0, "mean_absolute_difference_as_percent_of_the_mean_size": null, "mean_absolute_difference_in_changes_between_members_as_percent_of_their_mean_size": null}}}, {"quantity": "the acceptor level, at which it turns negative, in eV above the valence-band top", "methods_and_checks": ["Each member is one guest atom in a supercell at one k-point, corrected for the cell's size, and usually by a larger cell in r²SCAN, which in narrow gaps has four. With VASP its structures were searched for in PBEsol and relaxed in r²SCAN, with rVV10 where that is named. The hybrids HSE06 and DD-RSH-CAM, in our DFT code, start mainly from those and from each other's, and r²SCAN's levels are set against HSE06's band edges, so the three aren't independent. Spin–orbit coupling is left out. Where an element has several sites, members may be on different ones. A value that isn't settled is left out, and the members' own records have further doubts. On 104 measured levels r²SCAN was 14% of the gap off on average, which passed our mark. It missed on 3d metals on a site and in Ge. On 105 measured levels HSE06 was 13% of the gap off on average, which passed our mark. It missed on 3d metals on a site, on interstitials and in Ge. On 98 measured levels DD-RSH-CAM was 16% of the gap off on average, which passed our mark. It missed on 3d metals on a site, on interstitials, in Ge, on single acceptors, on interstitial hydrogen and on 3d metals. The tests of the method as it's run here weren't blind: the calculation, and our rules for which values count, were refined after results on those cases had been seen, though nothing was fitted to them. In earlier blind tests against measurement, all three passed our mark on hydrogen and missed it on single donors, and r²SCAN passed it on 3d metals and missed it on single acceptors. A level in the gap is never negative, so the tally of signs says nothing here."], "members": [{"member": "PbS (Fm-3m)", "note": "None is counted, though there may be one, in each method."}, {"member": "MoS2 (P6_3/mmc)", "r²SCAN+rVV10": 1.34, "HSE06": 1.25, "DD-RSH-CAM": 1.21}, {"member": "MoS2 (R3m)", "r²SCAN+rVV10": 1.31, "HSE06": 1.21, "DD-RSH-CAM": 1.18}, {"member": "Ge4Se3S (P-1)", "note": "None is counted, though there may be one, in each method."}, {"member": "WS2 (P6_3/mmc)", "r²SCAN+rVV10": 1.49, "HSE06": 1.47, "DD-RSH-CAM": 1.48}, {"member": "Ge4SeS3 (P-1)", "note": "None is counted, though there may be one, in each method."}, {"member": "HfS2 (P-3m1)", "note": "None is counted, though there may be one, in r²SCAN+rVV10 and HSE06. It isn't settled in DD-RSH-CAM."}, {"member": "Sb2S3 (Pnma)", "note": "It is (+1/−1) in each method.", "r²SCAN+rVV10": 1.37, "HSE06": 1.4, "DD-RSH-CAM": 1.4}, {"member": "CdS (F-43m)", "note": "None is counted, though there may be one, in each method."}, {"member": "CdS (P6_3mc)", "note": "None was found in each method."}, {"member": "Zn4SeS3 (P-43m)", "note": "None was found in each method."}, {"member": "ZnS (F-43m)", "note": "None was found in each method."}], "agreement": {"margin": 0.05, "all methods": {"on_each_member's_sign": {"agree": 4, "disagree": 0}, "on_each_pair's_order": {"agree": 4, "disagree": 0, "too_close_to_tell": 2}}, "HSE06 against r²SCAN+rVV10": {"on_each_member's_sign": {"agree": 4, "disagree": 0}, "on_each_pair's_order": {"agree": 4, "disagree": 0, "too_close_to_tell": 2}, "mean_difference": -0.045, "mean_absolute_difference_as_percent_of_the_mean_size": 4.4, "mean_absolute_difference_in_changes_between_members_as_percent_of_their_mean_size": 80.7}, "DD-RSH-CAM against r²SCAN+rVV10": {"on_each_member's_sign": {"agree": 4, "disagree": 0}, "on_each_pair's_order": {"agree": 4, "disagree": 0, "too_close_to_tell": 2}, "mean_difference": -0.06, "mean_absolute_difference_as_percent_of_the_mean_size": 5.4, "mean_absolute_difference_in_changes_between_members_as_percent_of_their_mean_size": 105.3}}}, {"quantity": "formation energy from the elements at 0 K, with the Fermi level in mid-gap, in eV", "methods_and_checks": ["The guest comes from its element at 0 K, and any atom that it replaces returns to its own, so no compound limits their chemical potentials. The Fermi level is in the middle of HSE06's gap, and each method has its own lowest charge there. The elements have r²SCAN's structures and magnetic orders in each method, but for weak moments and moves worth under 0.05 eV, and any change that r²SCAN found in a larger supercell is added in each. Unless it's noted otherwise, the r²SCAN and rev-vdW-DF2 values are VASP's, shifted by our DFT code's difference from it on single points in r²SCAN. The HSE06 value comes from the same code and supercells as its levels, with no dispersion forces. The rev-vdW-DF2 value comes from single points in VASP on r²SCAN's structures and spins, at each charge within 0.5 eV of the lowest in r²SCAN. HSE06's and rev-vdW-DF2's formation energies haven't been checked against measurements."], "members": [{"member": "PbS (Fm-3m)", "r²SCAN+rVV10": 0.63, "HSE06": 0.56, "rev-vdW-DF2": 0.74}, {"member": "MoS2 (P6_3/mmc)", "r²SCAN+rVV10": 2.25, "HSE06": 2.26, "rev-vdW-DF2": 2.19}, {"member": "MoS2 (R3m)", "r²SCAN+rVV10": 2.27, "HSE06": 2.27, "rev-vdW-DF2": 2.21}, {"member": "Ge4Se3S (P-1)", "r²SCAN+rVV10": 1.09, "HSE06": 0.99, "rev-vdW-DF2": 0.94}, {"member": "WS2 (P6_3/mmc)", "r²SCAN+rVV10": 2.72, "HSE06": 2.81, "rev-vdW-DF2": 2.61}, {"member": "Ge4SeS3 (P-1)", "r²SCAN+rVV10": 1.21, "HSE06": 1.12, "rev-vdW-DF2": 1.07}, {"member": "HfS2 (P-3m1)", "r²SCAN+rVV10": 0.67, "HSE06": 0.67, "rev-vdW-DF2": 0.57}, {"member": "Sb2S3 (Pnma)", "r²SCAN+rVV10": 0.31, "HSE06": 0.33, "rev-vdW-DF2": 0.29}, {"member": "CdS (F-43m)", "r²SCAN": 0.17, "HSE06": 0.12, "rev-vdW-DF2": 0.22}, {"member": "CdS (P6_3mc)", "r²SCAN+rVV10": 0.28, "HSE06": 0.29, "rev-vdW-DF2": 0.37}, {"member": "Zn4SeS3 (P-43m)", "r²SCAN": 1.27, "HSE06": 1.25, "rev-vdW-DF2": 1.3}, {"member": "ZnS (F-43m)", "r²SCAN": 1.47, "HSE06": 1.46, "rev-vdW-DF2": 1.5}], "agreement": {"margin": 0.1, "all methods": {"on_each_member's_sign": {"agree": 12, "disagree": 0}, "on_each_pair's_order": {"agree": 62, "disagree": 1, "too_close_to_tell": 3}}, "rev-vdW-DF2 against HSE06": {"on_each_member's_sign": {"agree": 12, "disagree": 0}, "on_each_pair's_order": {"agree": 62, "disagree": 1, "too_close_to_tell": 3}, "mean_difference": -0.01, "mean_absolute_difference_as_percent_of_the_mean_size": 7.2, "mean_absolute_difference_in_changes_between_members_as_percent_of_their_mean_size": 11.7}, "r²SCAN+rVV10 against HSE06": {"on_each_member's_sign": {"agree": 9, "disagree": 0}, "on_each_pair's_order": {"agree": 33, "disagree": 0, "too_close_to_tell": 3}, "mean_difference": 0.0144, "mean_absolute_difference_as_percent_of_the_mean_size": 3.5, "mean_absolute_difference_in_changes_between_members_as_percent_of_their_mean_size": 6.4}, "r²SCAN against HSE06": {"on_each_member's_sign": {"agree": 3, "disagree": 0}, "on_each_pair's_order": {"agree": 3, "disagree": 0}, "mean_difference": 0.0267, "mean_absolute_difference_as_percent_of_the_mean_size": 2.8, "mean_absolute_difference_in_changes_between_members_as_percent_of_their_mean_size": 3.0}}}]}